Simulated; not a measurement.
{"formula": "Mg3Cu2Zn9", "space_group": "Immm", "property": "electric field gradients and quadrupole couplings", "method": {"name": "r²SCAN", "program": "dft", "known_error": "In our tests on 74 crystals, 83 quadrupole couplings of various elements lay typically 10% from the measured ones, and within 25% four times in five, though small ones can be far off."}, "notes": ["The gradients are for atoms at rest. Vzz is the tensor's principal value of largest size. A coupling is the size of eQVzz/h, for the isotope's tabulated quadrupole moment Q (Stone, IAEA, INDC(NDS)-0833, 2021). A site's number counts its element's sites in the structure's order."], "caution": "The crystal's structure or ground state is in some doubt; see the notes after the results.", "structure": {"cell": {"a": 4.201, "b": 9.576, "c": 10.657}, "sites": [["Mg", "2a", 0, 0, 0], ["Mg", "4i", 0, 0, 0.2832], ["Cu", "4h", 0, 0.1431, 0.5], ["Zn", "2d", 0.5, 0, 0.5], ["Zn", "8l", 0, 0.2774, 0.1365], ["Zn", "8l", 0, 0.3677, 0.3715]], "relaxed_in": "r²SCAN", "starting_structure": "a calculated one from the Alexandria database"}, "values": {"sites": {"Mg1": {"Vzz_1e21_V_per_m2": 0.6, "asymmetry": 0.76, "isotope": "25Mg", "quadrupole_coupling_size_MHz": 2.9, "highest_NQR_line_MHz": 0.798}, "Mg2": {"Vzz_1e21_V_per_m2": -1.23, "asymmetry": 0.03, "isotope": "25Mg", "quadrupole_coupling_size_MHz": 5.94, "highest_NQR_line_MHz": 1.78}, "Cu": {"Vzz_1e21_V_per_m2": 2.56, "asymmetry": 0.35, "Vzz_axis": "along c", "isotope": "63Cu", "quadrupole_coupling_size_MHz": 13.6, "highest_NQR_line_MHz": 6.94}, "Zn1": {"Vzz_1e21_V_per_m2": 6.25, "asymmetry": 0.32, "isotope": "67Zn", "quadrupole_coupling_size_MHz": 18.4, "highest_NQR_line_MHz": 5.43}, "Zn2": {"Vzz_1e21_V_per_m2": 3.35, "asymmetry": 0.5, "isotope": "67Zn", "quadrupole_coupling_size_MHz": 9.87, "highest_NQR_line_MHz": 2.83}, "Zn3": {"Vzz_1e21_V_per_m2": 2.99, "asymmetry": 0.46, "isotope": "67Zn", "quadrupole_coupling_size_MHz": 8.82, "highest_NQR_line_MHz": 2.55}}}, "ground_state": {"method": "r²SCAN", "program": "dft", "energy_above_hull_meV_per_atom": 74, "magnetic_order": "none"}, "notes_on_the_results": {"notes": ["By Löwdin's projections, Cu's d orbitals hold 9.83 electrons, and dxy + dx²−y² − (dxz + dyz)/2 − dz² is −0.01, with z along the axis of Vzz. These counts move charge from anions to cations, so they compare only between sites with like neighbours, and to about 0.03 electron. A positive imbalance makes Vzz more positive, but uneven p orbitals, which aren't counted, often outweigh it.", "At Mg1, Mg2, Zn1, Zn2 and Zn3, a coarser mesh of k-points may change the gradient by up to a quarter, or by 0.04 × 10²¹ V/m² where it is small.", "The remaining notes are on the crystal's structure and ground state.", "The crystal's relaxation moved far from the starting structure."]}, "run_times": {"this_property": ["r²SCAN single point with electric field gradients, 2 runs (14 atoms): 12 s (432 k-points) and 31 s (864 k-points) on 16 vCPUs (Intel Xeon).", "r²SCAN single point (14 atoms, 432 k-points): 26 s on 16 vCPUs (Intel Xeon).", "Together these used 18 vCPU-minutes."]}}